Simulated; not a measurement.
{"formula": "Sc2RuSi2", "space_group": "C2/m", "property": "Raman spectrum", "method": {"name": "harmonic modes at Γ, from force constants by perturbation theory in r²SCAN", "program": "The DFT code, with our own scripts for the modes and their symmetries", "known_error": "In our tests on 8 metals, half of 23 measured Raman lines were met within 2.1%, but three were 13 to 15% off."}, "notes": ["Only a few kinds of bond are examined in naming a mode's motion, so it may also stretch others.", "The lines' areas aren't calculated.", "The k-points can move a metal's low modes far: in our tests a denser mesh raised one by half in one metal, and made a large imaginary one real in another."], "caution": "Some of these results are doubtful; see the notes after them.", "structure": {"cell": {"a": 10.064, "b": 4.072, "c": 9.494, "beta": 118.15}, "sites": [["Sc", "4i", 0.0038, 0, 0.1759], ["Sc", "4i", 0.1824, 0, 0.6081], ["Ru", "4i", 0.27, 0, 0.129], ["Si", "4i", 0.36, 0, 0.9358], ["Si", "4i", 0.4889, 0, 0.622]], "relaxed_in": "r²SCAN", "starting_structure": "a calculated one from the Materials Project"}, "values": {"lines_allowed_by_symmetry": 15, "strongest_line_cm-1": null, "strongest_line_percent_of_area": null, "strongest_line_efficiency_1e-9_per_cm_per_sr": null, "total_efficiency_1e-9_per_cm_per_sr": null, "lines": [{"frequency_cm-1": 155, "symmetry": "Bg", "kinetic_energy_and_motion": "Ru 77%"}, {"frequency_cm-1": 156, "symmetry": "Ag", "kinetic_energy_and_motion": "Sc 87%"}, {"frequency_cm-1": 167, "symmetry": "Ag", "kinetic_energy_and_motion": "Ru 75%"}, {"frequency_cm-1": 177, "symmetry": "Bg", "kinetic_energy_and_motion": "Sc 74%, Si 18%"}, {"frequency_cm-1": 186, "symmetry": "Ag", "kinetic_energy_and_motion": "Sc 50%, Ru 39%"}, {"frequency_cm-1": 199, "symmetry": "Ag", "kinetic_energy_and_motion": "Sc 49%, Ru 47%"}, {"frequency_cm-1": 205, "symmetry": "Bg", "kinetic_energy_and_motion": "Sc 90%"}, {"frequency_cm-1": 213, "symmetry": "Ag", "kinetic_energy_and_motion": "Sc 75%, Ru 19%"}, {"frequency_cm-1": 240, "symmetry": "Ag", "kinetic_energy_and_motion": "Sc 96%"}, {"frequency_cm-1": 300, "symmetry": "Ag", "kinetic_energy_and_motion": "Si 81%; stretches Ru–Si"}, {"frequency_cm-1": 303, "symmetry": "Bg", "kinetic_energy_and_motion": "Si 73%, Sc 27%"}, {"frequency_cm-1": 345, "symmetry": "Ag", "kinetic_energy_and_motion": "Si 83%; stretches Ru–Si"}, {"frequency_cm-1": 394, "symmetry": "Ag", "kinetic_energy_and_motion": "Si 95%; stretches Si–Si"}, {"frequency_cm-1": 404, "symmetry": "Ag", "kinetic_energy_and_motion": "Si 95%; stretches Si–Si and Ru–Si"}, {"frequency_cm-1": 421, "symmetry": "Bg", "kinetic_energy_and_motion": "Si 88%; stretches Ru–Si"}], "optical_modes_by_where_symmetry_allows_them": {"Raman": "10Ag + 5Bg", "infrared": "4Au + 8Bu"}}, "ground_state": {"method": "r²SCAN", "program": "dft", "energy_above_hull_meV_per_atom": 2, "magnetic_order": "none"}, "notes_on_the_results": {"notes": ["In r²SCAN the crystal has no gap, so any laser would be in resonance.", "A separate calculation of its harmonic spectrum, by frozen waves, found no imaginary mode at its own wavevectors."]}, "run_times": {"this_property": ["r²SCAN DFPT Γ-point phonons with their ground state (10 atoms, 540 k-points): 28 min on 16 vCPUs (AMD EPYC)."]}}